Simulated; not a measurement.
{"formula": "AgIn4Bi", "space_group": "C2/m", "property": "electric field gradients and quadrupole couplings", "method": {"name": "r²SCAN", "program": "dft", "known_error": "In our tests on 74 crystals, 83 quadrupole couplings of various elements lay typically 10% from the measured ones, and within 25% four times in five, though small ones can be far off."}, "notes": ["The gradients are for atoms at rest. Vzz is the tensor's principal value of largest size. A coupling is the size of eQVzz/h, for the isotope's tabulated quadrupole moment Q (Stone, IAEA, INDC(NDS)-0833, 2021, and for Bi arXiv:2503.19488). A site's number counts its element's sites in the structure's order. The gradients are calculated with harder PAW data than usual, which can change the gradients at elements other than Bi by about a tenth.", "Spin–orbit coupling is left out, which can move the gradients at and beside In and Bi. In our tests it moved some heavy elements' by next to nothing, and Bi's in Bi₂Se₃ by over half.", "The remaining notes are on the crystal's structure and ground state.", "The crystal's structure is within 0.1 Å of space group Immm."], "caution": "Some of these results are doubtful; see the notes after them.", "structure": {"cell": {"a": 15.895, "b": 7.297, "c": 5.878, "beta": 111.32}, "sites": [["Ag", "4i", -0.0009, 0, 0.2611], ["In", "4g", 0, 0.3125, 0], ["In", "4i", 0.1825, 0, 0.1835], ["In", "8j", 0.1141, 0.2887, 0.6127], ["Bi", "4i", 0.2763, 0, 0.7759]], "relaxed_in": "r²SCAN", "starting_structure": "a calculated one from the Alexandria database"}, "values": {"sites": {"Ag": {"Vzz_1e21_V_per_m2": 5.59, "asymmetry": 0.23}, "In1": {"Vzz_1e21_V_per_m2": -17.1, "asymmetry": 0.82, "isotope": "115In", "quadrupole_coupling_size_MHz": 319, "highest_NQR_line_MHz": 50.1}, "In2": {"Vzz_1e21_V_per_m2": 10.3, "asymmetry": 0.1, "isotope": "115In", "quadrupole_coupling_size_MHz": 193, "highest_NQR_line_MHz": 32.1}, "In3": {"Vzz_1e21_V_per_m2": -5.51, "asymmetry": 0.79, "isotope": "115In", "quadrupole_coupling_size_MHz": 103, "highest_NQR_line_MHz": 16.2}, "Bi": {"Vzz_1e21_V_per_m2": 12.8, "asymmetry": 0.93, "Vzz_axis": "along c", "isotope": "209Bi", "quadrupole_coupling_size_MHz": 130, "highest_NQR_line_MHz": 20.1}}}, "ground_state": {"method": "r²SCAN", "program": "dft", "energy_above_hull_meV_per_atom": 109, "magnetic_order": "none"}, "notes_on_the_results": {"notes": ["At Bi, a coarser mesh of k-points changes the gradient by 12%.", "By Löwdin's projections, Bi's p orbital along the axis of Vzz holds 0.98 electrons, and the two across it 1.05 each on average. These counts move charge from anions to cations, so they compare only between sites with like neighbours, and to about 0.03 electron. In our tests an imbalance of under 0.2 electron followed the gradient poorly.", "At Ag, In1, In2 and In3, a coarser mesh of k-points may change the gradient by up to a quarter, or by 0.04 × 10²¹ V/m² where it is small.", "Where the asymmetry is near 1, Vzz's sign and axis say little."]}, "run_times": {"this_property": ["r²SCAN single point with electric field gradients, 2 runs (12 atoms, 800 eV cutoff): 53 s (648 k-points) and 74 s (336 k-points) on 16 vCPUs.", "r²SCAN single point (12 atoms, 336 k-points): 15 s on 16 vCPUs (AMD EPYC).", "Together these used 38 vCPU-minutes."]}}